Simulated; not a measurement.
{"formula": "SrSc2F8", "space_group": "C2/m", "property": "elastic stiffness", "method": {"name": "r²SCAN, from the stresses under strains of about 1% with the atoms relaxed, at 0 K", "program": "dft", "known_error": "In our tests of r²SCAN on semiconductors and insulators without moments, the bulk modulus was typically 6% from the measured one (167 crystals), and the shear modulus 4%, mostly too high (57)."}, "notes": ["The constants are the independent ones, in Voigt's notation, with x along a and y in the plane of a and b.", "The first three moduli are a polycrystal's, as Hill's means of Reuss's and Voigt's bounds, and they give the sound speeds and the Debye temperature. The hydrostatic bulk modulus is a single crystal's, in the limit of zero pressure. The minimum conductivity is Cahill's estimate of what vibrations alone would carry in the same solid fully disordered, at high temperature, and isn't the crystal's.", "An elastically stable crystal can still have unstable vibrations.", "The remaining notes are on the crystal's structure and ground state.", "The gap of a halide in r²SCAN is typically 25 to 35% too narrow, by our tests."], "caution": "Some of these results are doubtful; see the notes after them.", "values": {"bulk_modulus_GPa": 111, "shear_modulus_GPa": 31.8, "young_modulus_GPa": 87.0, "poisson_ratio": 0.37, "elastically_stable": true, "elastic_constants_GPa": {"C11": 221, "C12": 61.9, "C13": 67.0, "C22": 214, "C23": 71.8, "C33": 183, "C44": 41.2, "C55": 61.4, "C66": 9.3, "C15": -4.6, "C25": -20.0, "C35": -17.5, "C46": -15.1}, "density_g_per_cm3": 4.31, "hydrostatic_bulk_modulus_GPa": 109, "bulk_modulus_bounds_GPa": [109, 113], "shear_modulus_bounds_GPa": [13.3, 50.2], "universal_anisotropy_index": 14, "bulk_over_shear_modulus": 3.51, "young_moduli_along_x_y_z_GPa": [190, 177, 146], "linear_compressibilities_along_x_y_z_per_TPa": [2.67, 2.91, 3.55], "longitudinal_sound_speed_km_per_s": 5.97, "transverse_sound_speed_km_per_s": 2.71, "mean_sound_speed_km_per_s": 3.06, "debye_temperature_K": 403, "minimum_lattice_thermal_conductivity_W_per_m_K": 1.2}, "structure": {"cell": {"a": 6.547, "b": 9.784, "c": 4.026, "beta": 100.07}, "sites": [["Sr", "2a", 0, 0, 0], ["Sc", "4h", 0, 0.3237, 0.5], ["F", "4g", 0, 0.2593, 0], ["F", "4i", 0.3928, 0, 0.2216], ["F", "8j", 0.1894, 0.1388, 0.5674]], "relaxed_in": "r²SCAN", "starting_structure": "a calculated one from the Alexandria database"}, "ground_state": {"method": "r²SCAN", "program": "dft", "energy_above_hull_meV_per_atom": 13, "magnetic_order": "none"}, "notes_on_the_results": {"notes": ["The crystal is so anisotropic that its polycrystal's shear modulus, and what follows from that, is only a rough guide."]}, "run_times": {"this_property": ["r²SCAN relaxation in a fixed cell for the elastic constants, 9 runs (11 atoms, 160 k-points): from 8 s to 17 s (both of those: 4 steps) on 16 vCPUs (AMD EPYC), summing to 1.7 min."]}}